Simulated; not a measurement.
{"formula": "Rb4La3UTe8", "space_group": "R-3m", "property": "effective masses", "method": {"name": "r²SCAN+rVV10 without spin–orbit coupling or phonons, as the bare bands' conductivity masses, averaged over each edge's carriers at 300 K", "program": "The DFT code and BoltzTraP2 26.3.1", "known_error": "We have no test on magnets or on bands as narrow as its holes', whose masses depend strongly on the functional, and whose real carriers often hop as small polarons."}, "notes": ["A carrier's mass is the harmonic mean over directions.", "The distance to the next band is the least at one k-point, among the states within 0.1 eV of the edge.", "A density-of-states mass is that of one band with both spins which would hold as many carriers.", "The moments are held in their order, which a real crystal may have lost at 300 K. Another order, even of nearly the same energy, can halve or double a heavy mass.", "Values are capped at 50 mₑ. A heavier mass is only rough, and the interpolation's noise can make it far too light.", "The calculated cell is nearly 4 copies of a smaller one. That folds the bands, so the next band can be the same one, brought from another wavevector.", "In reality an actinide's 5f bands are much changed by spin–orbit coupling and by correlation, which are left out, so the figures for any edge that is made of them are only a rough guide.", "The remaining notes are on the crystal's structure and ground state.", "A partly filled 5f shell has several states in r²SCAN, and a calculation can end in one that is up to 0.1 eV per atom above the lowest, with another gap and another ranking of the magnetic orders.", "The ground state's moments on uranium are the spins alone, without the orbital moments that spin–orbit coupling brings. The real moments on uranium, and their order, may be quite different, or they may vanish.", "With moments on an open 5f shell, the gap in r²SCAN+rVV10 was typically one to two thirds of HSE06's in our tests, both without spin–orbit coupling, which may narrow them.", "With spin–orbit coupling a gap in r²SCAN+rVV10 is usually too narrow, so it needn't be nearer the real one than the gap without.", "r²SCAN+rVV10 can choose the wrong magnetic order, or give one to a crystal that really has none."], "caution": "Some of these results are doubtful; see the notes after them.", "structure": {"cell": {"a": 9.384, "c": 25.26}, "sites": [["Rb", "3a", 0, 0, 0], ["Rb", "9e", 0.5, 0, 0], ["La", "9d", 0.5, 0, 0.5], ["U", "3b", 0, 0, 0.5], ["Te", "6c", 0, 0, 0.2369], ["Te", "18h", 0.1649, 0.8351, 0.5697]], "relaxed_in": "r²SCAN+rVV10", "starting_structure": "a calculated one from the Alexandria database"}, "values": {"electron_mass_mₑ": 0.65, "electron_masses_by_direction_mₑ": {"in the ab plane": 0.59, "along c": 0.81}, "electron_density_of_states_mass_mₑ": 0.52, "effective_density_of_conduction_states_at_300_K_per_cm3": 9.3e+18, "distance_to_the_next_conduction_band_of_its_spin_eV": 0.02, "distance_to_the_conduction_bottom_of_the_other_spin_eV": 0.12, "hole_mass_mₑ": 19, "hole_masses_by_direction_mₑ": {"in the ab plane": 13, "along c": "over 50"}, "hole_density_of_states_mass_mₑ": 7.2, "effective_density_of_valence_states_at_300_K_per_cm3": 4.9e+20, "distance_to_the_next_valence_band_of_its_spin_eV": 0.0, "distance_to_the_valence_top_of_the_other_spin_eV": 1.37}, "ground_state": {"method": "r²SCAN+rVV10", "program": "dft", "energy_above_hull_meV_per_atom": 0, "magnetic_order": "ferromagnetic", "kind_of_order_is_decided_in_this_method": false}, "notes_on_the_results": {"notes": ["Holes: 13.0 mₑ in the ab plane and 230 along c, with a harmonic mean of 19.0. Their density-of-states mass, that of one band with both spins which would hold as many carriers as all their valleys do, is 7.23 mₑ. At the edge's own wavevector, the next band of its spin lies 0.02 eV lower. Among the states within 0.1 eV of the edge, that vertical distance falls to zero. The other spin's edge lies about 1.37 eV lower.", "The gap of these bands, 0.52 eV, is well under HSE06's, 1.40, so their edges may be other states than the real ones, or have other shapes.", "The remaining notes are on the crystal's structure and ground state.", "The magnetic order is undecided, since the lowest states are too close to rank with confidence.", "The gap depends on the order: in r²SCAN+rVV10 and on the same k-points, another state, with opposed spins and no net moment, has a gap that is 0.05 eV wider."]}, "run_times": {"this_property": ["r²SCAN+rVV10 single point with band energies, 5 runs (16 atoms, 4×4×4 k-mesh, spin-polarised): from 4.0 min (bands at 122 k-points) to 11 min (bands at 320 k-points) on 16 vCPUs (Intel Xeon), summing to 32 min.", "BoltzTraP2, band interpolation and Boltzmann transport (16 atoms, 9 bands, 197 irreducible k-points): 3 s on 4 vCPUs (AMD EPYC).", "Together these used 8.6 vCPU-hours."]}}